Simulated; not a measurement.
{"formula": "Y2Rh3Ge5", "space_group": "Ibam", "property": "surface energy and work function", "of": {"face": "(1 0 1)", "termination": "Rh, with Ge at 0.29 Å beneath it as cut"}, "method": {"name": "r²SCAN on a slab", "program": "dft", "known_error": "In our r²SCAN tests, work functions were 0.2 eV too low on average and up to 0.7 (37 faces of 16 crystals), and five elements' mean surface energies within 21% of measurement; compounds' are untested."}, "notes": ["The surface stress is rough: in our test on one face of a metal, it went from 0.8 to 1.9 N/m with the mesh and the thickness.", "The cut breaks 14.4 Y–Ge (3.17 to 3.27 Å), 8.7 Rh–Ge (2.45 to 2.50 Å), 8.7 Y–Rh (3.22 to 3.38 Å), 2.9 Ge–Ge (2.65 Å) and 1.4 Rh–Rh (2.98 Å) bonds per nm², for the two new faces together.", "The slab is bare and stoichiometric. A learned potential (PET-OMat) chose its cut and starting positions, from which r²SCAN relaxed it. A reconstruction may have been missed, and no other thickness was tried."], "caution": "Some of these results are doubtful; see the notes after them.", "values": {"surface_energy_J_per_m2": 1.09, "work_function_eV": 4.23, "tensile_surface_stress_averaged_over_directions_N_per_m": 2.1, "outer_atoms_move_out_from_slab_middle_A": {"Rh": -0.4}}, "structure": {"cell": {"a": 10.056, "b": 11.852, "c": 5.95}, "sites": [["Y", "8j", 0.2289, 0.3657, 0], ["Rh", "4a", 0, 0, 0.25], ["Rh", "8j", 0.1069, 0.6419, 0], ["Ge", "4b", 0.5, 0, 0.25], ["Ge", "8g", 0, 0.2207, 0.25], ["Ge", "8j", 0.1629, 0.098, 0]], "relaxed_in": "r²SCAN", "starting_structure": "a calculated one from the Materials Project", "slab": {"atoms": 60, "thickness_A": 15.4, "surface_cell": {"a": 8.32, "b": 8.32, "gamma": 90.8}}}, "ground_state": {"method": "r²SCAN", "program": "dft", "energy_above_hull_meV_per_atom": 0, "magnetic_order": "ferromagnetic", "kind_of_order_is_decided_in_this_method": false}, "notes_on_the_results": {"notes": ["The slab loses the crystal's weak moments, of up to 0.11 μB, so its energy is counted from the crystal without them. A run can lose moments even where they would lower its energy, so a slab with moments may be lower.", "The remaining notes are on the crystal's structure and ground state.", "The crystal's relaxation began in space group C2/c with 20 atoms in the primitive cell, and ended within 0.03 Å of the higher symmetry of space group Ibam.", "The magnetic order is undecided, since the lowest states are too close to rank with confidence. DFT often gives a metal weak moments that the real one lacks, so this one's may not be real."]}, "run_times": {"this_property": ["The learned potential PET-OMat, first guess at the structure, which DFT may not use (20 atoms): 12 s on 4 vCPUs (AMD EPYC).", "The learned potential PET-OMat, screening and relaxations of candidate slabs, 3 runs (at most 96 atoms): from 77 s (1 face) to 5.1 min (12 faces) on 16 vCPUs, summing to 8.5 min.", "r²SCAN relaxation in a fixed cell, 9 runs (spin-polarised, cell with vacuum): from 2.9 min (40 atoms, 28 k-points, 5 steps) to 34 min (80 atoms, 20 k-points, 10 steps) on 16 vCPUs (Intel Xeon), summing to 1.8 h.", "r²SCAN single point, 13 runs: from 67 s (40 atoms, 60 k-points, cell with vacuum) to 42 min (80 atoms, 35 k-points, spin-polarised, cell with vacuum) on 16 vCPUs (Intel Xeon), summing to 94 min.", "Together these used 57 vCPU-hours.", "These runs were for 5 cuts of its faces together."]}}